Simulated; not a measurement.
{"material": "amorphous Ga₀.₉Nb₀.₁O₁.₆ on GaN", "family": "amorphous insulators on GaN and silicon carbide", "design": {"channel": "GaN", "host": "Ga", "guest": "Nb", "share": 0.1, "nitrogen": 0}, "what": "one cell of amorphous Ga₀.₉Nb₀.₁O₁.₆", "formula": "Ga41Nb5O74", "method": "Quenched from the melt with the learned potential PET-MAD, which also gave the vibrations, and relaxed with its cell in r²SCAN (our DFT code). The gap with vibrations is from one snapshot, so its difference from the gap at rest is noisy. A gap is at Γ. It passes over one filled level for every 20 anions, and up to as many empty ones that are spread over fewer than ten atoms. The optical permittivity is from r²SCAN in VASP.", "check_against_measurements": {"summary": "Barriers for holes were compared with 18 photoemission values from three groups, mostly of simple oxides on GaN. A change of insulator within one group's values was 0.63 eV off, against 1.03 eV for predicting no change, but among the metal oxides alone it was hardly better than predicting no change. Barriers for electrons failed the same check (1.6 eV off, no better than no change), and oxynitrides, the interface's own dipole and the other properties are unchecked.", "properties": {"barrier for holes": {"bar": "missed, with an error in a change of 0.63 eV, where 0.5 was allowed and predicting no change gives 1.03", "least_change_taken_as_resolved": "0.65 eV"}}, "failed": {"barrier for electrons": "an error in a change of 1.63 eV, against a bar of 0.50 and 1.60 for predicting no change"}}, "known_limit": "Against 12 measured cases on GaN and SiC, ten of this method's conduction edges were within about 0.8 eV, as often high as low. MgO's was about 3 eV too low, and that of an oxide of Al and Ti 1.5 eV too high. So a change in the barrier for electrons between insulators was no better than predicting none.", "caveats": ["By our own rule, a cell is partly crystallised if its cations' strongest Bragg peak is over half a perfect crystal's. Glassy ones have 0.15 to 0.4 of it, and some lie between.", "The hybrid's gaps of these glasses can miss those of real films by about 2 eV either way. Silica's is 9.9 eV against a measured 8.9 (Afanas'ev and Stesmans, 2000), and MgO's barriers on GaN are 2.3 eV for holes and 0.1 for electrons, against a measured 1.2 and 2.8 (Supardan and colleagues, 2019)."], "quench_ps": 14.7, "partly_crystallised": false, "density_g_cm3": 4.834, "optical_permittivity_zz": 3.464, "gap_ev": {"r2scan": 3.042, "hse06": 4.181, "dielectric_dependent_pbe0": 5.309, "dielectric_dependent_pbe0_with_vibrations": 5.1}, "cations": {"Ga": {"anions_around": 4.561, "median_bond_angstrom": 1.888}, "Nb": {"anions_around": 5.2, "median_bond_angstrom": 1.956}}, "largest_force_left_ev_angstrom": 0.029, "structure_from_learned_potential": {"lattice_angstrom": [[11.587, 0.0, 0.0], [0.0, 11.587, 0.0], [0.0, 0.0, 11.587]], "sites_fractional": [["O", 0.1773, 0.2757, 0.6116], ["O", 0.0214, 0.1056, 0.7228], ["O", 0.8148, 0.7524, 0.0577], ["O", 0.8176, 0.9903, 0.6438], ["O", 0.7016, 0.9589, 0.1672], ["Ga", 0.9473, 0.7666, 0.1413], ["Ga", 0.0756, 0.2711, 0.7481], ["O", 0.8137, 0.5423, 0.3666], ["O", 0.9263, 0.1569, 0.4908], ["O", 0.0737, 0.0097, 0.3252], ["O", 0.2877, 0.0328, 0.2472], ["O", 0.0487, 0.2147, 0.9117], ["Ga", 0.2782, 0.1444, 0.6192], ["O", 0.731, 0.4721, 0.7194], ["Ga", 0.1616, 0.6221, 0.7714], ["O", 0.3, 0.5473, 0.7776], ["Ga", 0.0198, 0.5777, 0.5292], ["O", 0.3257, 0.3872, 0.4242], ["O", 0.6206, 0.5549, 0.4671], ["Ga", 0.3604, 0.1303, 0.1328], ["Ga", 0.2047, 0.0914, 0.3778], ["Nb", 0.6395, 0.0596, 0.6971], ["Ga", 0.4206, 0.2563, 0.3715], ["Ga", 0.2813, 0.5477, 0.0218], ["Ga", 0.8518, 0.0154, 0.1961], ["O", 0.1567, 0.242, 0.3532], ["O", 0.9236, 0.0738, 0.0642], ["O", 0.0015, 0.658, 0.7845], ["Ga", 0.7831, 0.2847, 0.2002], ["O", 0.6573, 0.2087, 0.099], ["Nb", 0.9807, 0.0384, 0.5771], ["O", 0.4812, 0.0249, 0.137], ["O", 0.4234, 0.786, 0.193], ["Ga", 0.442, 0.2145, 0.8522], ["O", 0.777, 0.3541, 0.5067], ["Ga", 0.4557, 0.4876, 0.4647], ["Nb", 0.0571, 0.8603, 0.365], ["O", 0.2093, 0.3332, 0.8205], ["O", 0.5293, 0.1373, 0.3316], ["O", 0.3592, 0.6281, 0.4254], ["Ga", 0.4151, 0.9333, 0.259], ["Ga", 0.0222, 0.7986, 0.8653], ["Ga", 0.8591, 0.5791, 0.7666], ["Ga", 0.4216, 0.6266, 0.7057], ["O", 0.8864, 0.517, 0.9215], ["Ga", 0.1309, 0.6173, 0.2486], ["O", 0.4995, 0.0235, 0.6398], ["O", 0.2795, 0.0359, 0.7385], ["O", 0.4363, 0.4844, 0.6242], ["O", 0.2712, 0.6077, 0.1781], ["Ga", 0.2085, 0.2781, 0.9699], ["O", 0.8184, 0.1466, 0.8545], ["Ga", 0.7484, 0.5077, 0.55], ["Ga", 0.7727, 0.4469, 0.0133], ["Ga", 0.3938, 0.6477, 0.2712], ["O", 0.6554, 0.9257, 0.7869], ["O", 0.1727, 0.7907, 0.7984], ["O", 0.7095, 0.3418, 0.8991], ["O", 0.3541, 0.8959, 0.9584], ["O", 0.5861, 0.7928, 0.9996], ["Ga", 0.6876, 0.8094, 0.1229], ["Ga", 0.9658, 0.0682, 0.8814], ["O", 0.5557, 0.6206, 0.7835], ["Ga", 0.6485, 0.6935, 0.8934], ["O", 0.0266, 0.633, 0.3807], ["O", 0.8738, 0.3242, 0.0717], ["O", 0.8785, 0.5872, 0.6007], ["O", 0.9429, 0.3512, 0.7214], ["O", 0.1152, 0.9863, 0.922], ["O", 0.1375, 0.2273, 0.1151], ["Ga", 0.8017, 0.3028, 0.7643], ["O", 0.7157, 0.4394, 0.1766], ["O", 0.4673, 0.3778, 0.8514], ["O", 0.1535, 0.6219, 0.6016], ["Ga", 0.6944, 0.1851, 0.9486], ["Ga", 0.0075, 0.5858, 0.9942], ["O", 0.3873, 0.2369, 0.7023], ["O", 0.5386, 0.3361, 0.4498], ["Ga", 0.1776, 0.3498, 0.4689], ["O", 0.5739, 0.1284, 0.8567], ["O", 0.7797, 0.14, 0.2702], ["O", 0.6594, 0.6984, 0.2369], ["O", 0.9213, 0.9138, 0.8425], ["O", 0.3627, 0.7558, 0.6465], ["Ga", 0.5998, 0.4658, 0.831], ["Ga", 0.9898, 0.2186, 0.0629], ["O", 0.9771, 0.5864, 0.1566], ["Ga", 0.9525, 0.4936, 0.2933], ["Ga", 0.4291, 0.777, 0.031], ["Ga", 0.5046, 0.0404, 0.4698], ["Ga", 0.617, 0.0923, 0.2061], ["O", 0.1471, 0.058, 0.5349], ["O", 0.907, 0.3383, 0.2969], ["O", 0.1193, 0.4561, 0.2752], ["Ga", 0.344, 0.3942, 0.7349], ["Ga", 0.9183, 0.3075, 0.4522], ["O", 0.3575, 0.2638, 0.2225], ["O", 0.0373, 0.7452, 0.009], ["Ga", 0.2724, 0.7174, 0.527], ["O", 0.658, 0.5479, 0.9618], ["O", 0.259, 0.3987, 0.0648], ["O", 0.1476, 0.5587, 0.9321], ["O", 0.4985, 0.526, 0.2887], ["O", 0.095, 0.7725, 0.2238], ["Ga", 0.2079, 0.3346, 0.2158], ["Nb", 0.2433, 0.9317, 0.8502], ["O", 0.4723, 0.9068, 0.3995], ["O", 0.6818, 0.2331, 0.6826], ["O", 0.6517, 0.0977, 0.5169], ["Ga", 0.6528, 0.2553, 0.5225], ["O", 0.3974, 0.6369, 0.9767], ["O", 0.0309, 0.4172, 0.4907], ["Ga", 0.7976, 0.8723, 0.7531], ["Nb", 0.6654, 0.5542, 0.2937], ["O", 0.9076, 0.878, 0.2538], ["O", 0.3527, 0.1332, 0.4707], ["O", 0.7745, 0.7189, 0.7946], ["O", 0.1981, 0.8181, 0.4307], ["O", 0.9764, 0.8841, 0.5109], ["O", 0.338, 0.174, 0.9744]]}, "structure_after_r2scan": {"lattice_angstrom": [[11.648, -0.005, 0.121], [-0.005, 11.578, 0.165], [0.121, 0.165, 11.484]], "sites_fractional": [["O", 0.1742, 0.2717, 0.6119], ["O", 0.0168, 0.1032, 0.7216], ["O", 0.8206, 0.7641, 0.054], ["O", 0.813, 0.9915, 0.6415], ["O", 0.7015, 0.9584, 0.169], ["Ga", 0.9499, 0.7694, 0.1397], ["Ga", 0.0739, 0.2698, 0.7492], ["O", 0.8133, 0.5436, 0.3676], ["O", 0.9285, 0.1563, 0.4897], ["O", 0.0703, 0.0107, 0.3259], ["O", 0.2875, 0.0317, 0.2508], ["O", 0.0478, 0.2097, 0.9082], ["Ga", 0.2783, 0.1456, 0.6207], ["O", 0.7319, 0.4723, 0.7179], ["Ga", 0.1629, 0.6213, 0.7726], ["O", 0.3024, 0.5487, 0.7829], ["Ga", 0.0242, 0.5764, 0.5311], ["O", 0.326, 0.3859, 0.4245], ["O", 0.6205, 0.5537, 0.4663], ["Ga", 0.3628, 0.1309, 0.1343], ["Ga", 0.202, 0.0901, 0.3788], ["Nb", 0.6385, 0.0575, 0.7006], ["Ga", 0.4214, 0.2565, 0.3714], ["Ga", 0.2825, 0.5529, 0.0161], ["Ga", 0.8506, 0.0125, 0.1994], ["O", 0.1571, 0.2422, 0.3528], ["O", 0.9261, 0.0713, 0.0658], ["O", 0.0021, 0.6581, 0.7818], ["Ga", 0.7861, 0.2835, 0.2039], ["O", 0.6583, 0.2094, 0.1016], ["Nb", 0.981, 0.0365, 0.5777], ["O", 0.4826, 0.0258, 0.1398], ["O", 0.4246, 0.7881, 0.1945], ["Ga", 0.4435, 0.2133, 0.8515], ["O", 0.7775, 0.3546, 0.5092], ["Ga", 0.455, 0.4859, 0.463], ["Nb", 0.0546, 0.8595, 0.3651], ["O", 0.2068, 0.3375, 0.8186], ["O", 0.53, 0.138, 0.3331], ["O", 0.3578, 0.6262, 0.4232], ["Ga", 0.4144, 0.932, 0.2639], ["Ga", 0.0223, 0.7978, 0.8598], ["Ga", 0.8589, 0.5801, 0.7648], ["Ga", 0.4224, 0.6276, 0.7039], ["O", 0.8844, 0.5182, 0.9217], ["Ga", 0.1322, 0.6209, 0.2468], ["O", 0.5003, 0.0168, 0.6463], ["O", 0.2762, 0.0363, 0.7406], ["O", 0.4342, 0.4857, 0.6232], ["O", 0.2727, 0.6107, 0.1746], ["Ga", 0.2131, 0.2847, 0.9701], ["O", 0.8169, 0.1445, 0.8569], ["Ga", 0.752, 0.5105, 0.5456], ["Ga", 0.7696, 0.4438, 0.0125], ["Ga", 0.394, 0.6455, 0.2679], ["O", 0.6571, 0.9237, 0.7949], ["O", 0.1762, 0.7894, 0.7984], ["O", 0.7084, 0.3403, 0.8995], ["O", 0.3527, 0.9041, 0.9633], ["O", 0.5869, 0.792, 0.9983], ["Ga", 0.6894, 0.812, 0.1177], ["Ga", 0.9625, 0.0648, 0.8836], ["O", 0.556, 0.6198, 0.779], ["Ga", 0.643, 0.6921, 0.8897], ["O", 0.0285, 0.6339, 0.381], ["O", 0.8743, 0.3232, 0.0709], ["O", 0.8809, 0.588, 0.5985], ["O", 0.9421, 0.3494, 0.7189], ["O", 0.1101, 0.9809, 0.9238], ["O", 0.1344, 0.2368, 0.112], ["Ga", 0.8002, 0.3019, 0.7624], ["O", 0.7165, 0.4369, 0.1793], ["O", 0.4686, 0.376, 0.8499], ["O", 0.1568, 0.6183, 0.6021], ["Ga", 0.6922, 0.1827, 0.9505], ["Ga", 0.0038, 0.5856, 0.9945], ["O", 0.3864, 0.2376, 0.7028], ["O", 0.5387, 0.3364, 0.4476], ["Ga", 0.1772, 0.3485, 0.4674], ["O", 0.5729, 0.1258, 0.8609], ["O", 0.7803, 0.1368, 0.2727], ["O", 0.661, 0.6974, 0.2326], ["O", 0.9216, 0.9122, 0.8366], ["O", 0.364, 0.7562, 0.6404], ["Ga", 0.6005, 0.4648, 0.8302], ["Ga", 0.9896, 0.2177, 0.0597], ["O", 0.9746, 0.5892, 0.1578], ["Ga", 0.9535, 0.4947, 0.2949], ["Ga", 0.4296, 0.7838, 0.0313], ["Ga", 0.5032, 0.0396, 0.4742], ["Ga", 0.6174, 0.0909, 0.2083], ["O", 0.1471, 0.0553, 0.5357], ["O", 0.9073, 0.3395, 0.2989], ["O", 0.1203, 0.4582, 0.272], ["Ga", 0.3452, 0.3957, 0.7365], ["Ga", 0.919, 0.3082, 0.4561], ["O", 0.357, 0.2626, 0.2228], ["O", 0.0388, 0.7437, 0.0054], ["Ga", 0.2736, 0.7177, 0.5235], ["O", 0.6551, 0.5457, 0.9615], ["O", 0.2695, 0.4021, 0.0624], ["O", 0.1449, 0.5556, 0.9341], ["O", 0.4995, 0.5255, 0.2877], ["O", 0.0952, 0.7761, 0.2204], ["Ga", 0.2093, 0.3373, 0.2134], ["Nb", 0.2409, 0.9301, 0.8545], ["O", 0.4714, 0.9066, 0.4049], ["O", 0.6809, 0.2314, 0.6844], ["O", 0.6483, 0.0997, 0.5193], ["Ga", 0.6517, 0.2573, 0.5235], ["O", 0.3954, 0.6485, 0.9705], ["O", 0.0319, 0.4172, 0.49], ["Ga", 0.7973, 0.8711, 0.752], ["Nb", 0.6657, 0.5531, 0.2932], ["O", 0.9067, 0.8742, 0.2583], ["O", 0.354, 0.1328, 0.4737], ["O", 0.7729, 0.7171, 0.7921], ["O", 0.197, 0.8171, 0.4263], ["O", 0.9777, 0.8808, 0.5159], ["O", 0.338, 0.1768, 0.9764]]}, "run_times": ["r²SCAN and HSE06 on the channel's crystal in our DFT code (4 atoms): 11 s on 16 vCPUs (Intel Xeon).", "melt, quench and vibrations of the glass with PET-MAD, 6 runs (120 atoms): 2,551 to 3,313 s each on 4 vCPUs (AMD EPYC).", "r²SCAN relaxation of the glass in our DFT code, 6 runs (120 atoms): 232 to 789 s each on 16 vCPUs (AMD EPYC, Intel Xeon).", "levels of the glass in our DFT code, once with HSE06 and twice with dielectric-dependent PBE0, 6 runs (120 atoms): 422 to 808 s each on 16 vCPUs (AMD EPYC, Intel Xeon).", "melt and quench of the insulator on the channel with PET-MAD, 10 runs (302 atoms): 739 to 1,854 s each on 16 vCPUs (AMD EPYC, Intel Xeon).", "r²SCAN relaxation of the stack in our DFT code, 10 runs (392 atoms): 300 to 1,055 s each on 16 vCPUs (AMD EPYC, Intel Xeon)."]}